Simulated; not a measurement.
{"formula": "VPt2Zn", "space_group": "I4/mmm", "property": "magnetocrystalline anisotropy and orbital moments", "method": {"name": "r²SCAN with spin–orbit coupling, in the projected form, by second variation, summed by tetrahedra", "program": "dft", "known_error": "On 20 ferromagnetic metals in our tests, given their measured structures and orders, it had the measured easy direction for 16 and the anisotropy constant within a factor of two for 10, but another order can reverse its sign. r²SCAN has no unique form for spins that can tilt. On 60 random magnets with small cells, in the DFT code but with smearing, older PAW data and coarser k-meshes, the spin–orbit part in its multicollinear form, which we trust less, differed from the projected form's by a median of 21%, and had the other sign for 6. In the projected form, second variation came within 10% of self-consistent runs for 56 of the 58 of those that had both."}, "notes": ["In the calculated order, spins are opposed in half of the V–V pairs at 3.94 Å and in half at 4.65 Å. The real crystal's pattern can be another.", "With so heavy an element, second variation can be a third off a self-consistent result.", "The anisotropy is for 0 K, and includes the dipolar energy. We haven't tested the orbital moments against measurements.", "The remaining notes are on the crystal's structure and ground state.", "A non-collinear magnetic order, of which none was calculated, may be lower.", "r²SCAN can give a metal moments that are too large, or that the real one lacks, and can choose the wrong order."], "structure": {"cell": {"a": 3.94, "c": 7.434}, "sites": [["V", "2a", 0, 0, 0], ["Pt", "4d", 0, 0.5, 0.25], ["Zn", "2b", 0, 0, 0.5]], "relaxed_in": "r²SCAN", "starting_structure": "a calculated one from the Alexandria database"}, "values": {"anisotropy_constant_MJ_per_m3": 2.67, "anisotropy_energy_meV_per_magnetic_atom": 0.96, "easy_axis": "[0 1 0.47]", "direction_is_clear_of_the_k_point_error": true, "orbital_moments_μB": {"spins along [0 1 0.47]": {"V": 0.033, "Pt": 0.007}, "spins along a": {"V": 0.032, "Pt": 0.005}}}, "ground_state": {"method": "r²SCAN", "program": "dft", "energy_above_hull_meV_per_atom": 53, "magnetic_order": "antiferromagnetic"}, "notes_on_the_results": {"notes": ["Spin–orbit coupling is added to the collinear state by second variation. In r²SCAN the spin moments within atomic spheres are V ±1.82 μB.", "The easiest direction is [0 1 0.47]. Spins along a cost 0.96 meV per magnetic atom more, and along [0 1 −0.59], the hardest, 0.98. The barrier between the first two is K = 2.67 MJ/m³, to within about 0.12 from the k-points and how they are summed. The order has less symmetry than the crystal, and this is for the domain whose spins are reversed by the shortest step along b and kept by that along a.", "In meV per magnetic atom, the energy along a less that along [0 1 0.47] is made of +0.96 from spin–orbit coupling in second variation with smearing, +0.01 from removing the smearing and −0.01 from the dipolar fields between the atoms (without a sample's shape). Half the change in each element's spin–orbit energy is V +0.10, Pt +0.84, Zn −0.05. That splits what two elements cause together equally between them, and would add up to the first part if second order were exact.", "Orbital moments are means over a site's atoms, projected on orthogonalised (Löwdin) atomic orbitals, in second variation, and positive where parallel to the atom's spin.", "The dipolar part is summed over the spin density of the run without spin–orbit coupling. It leaves out each atom's field on itself, taking an atom to be all the points that lie nearest to it.", "In its projected form, r²SCAN sees the spin density only along the direction that is being tested, so a tilt of the spins away from that direction has no exchange field.", "The finest k-mesh has 3,000 points. The directions' energies are summed on it by tetrahedra, which have no smearing but converge more slowly with the k-mesh. The density, the spin and orbital moments and the elements' shares have a Gaussian smearing of 0.1 eV. The PAW data and the cutoff, of 627 eV, are the defaults of the DFT code.", "The remaining notes are on the crystal's structure and ground state.", "The crystal lies 53 meV per atom above another structure of this formula, one from Alexandria in space group P4/mmm."]}, "run_times": {"this_property": ["r²SCAN single point (8 atoms, 375 k-points, spin-polarised): 51 s on 4 vCPUs (Intel Xeon).", "NumPy and SciPy, dipolar sum over the spin density: 6 s on 4 vCPUs (Intel Xeon).", "r²SCAN single point with force-theorem magnetic anisotropy, continued from the converged state (8 atoms, 375 k-points, 3,000-point k-mesh for the non-self-consistent bands, spin-polarised): 17 min on 4 vCPUs (Intel Xeon).", "Together these used 71 vCPU-minutes."]}}